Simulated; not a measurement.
{"formula": "CsCdPdF5", "space_group": "Imma", "property": "Bader charges", "method": {"name": "r²SCAN, with Bader's analysis of the density", "program": "our DFT code", "known_error": "In our tests on over 100 crystals, our DFT code's and VASP's mean charges of an element differed by 0.01 e in the median, and by about 0.3 e at most, in perchlorates, where our DFT code's match a calculation with all the electrons."}, "notes": ["Sites are numbered by element in the order of the structure's list, and are given only where an element's atoms differ by 0.05 e or more.", "A Bader charge is not an oxidation state: in a salt it's usually smaller, and in an alloy it also counts how the atoms share the space.", "Our own script averages the atoms' charges, and gives any maximum of the density on a bond between two like atoms of a non-metal or metalloid to those atoms.", "The remaining notes are on the crystal's structure and ground state.", "In our tests on compounds of Rh, Ir, Pd, Pt or Au with oxygen or a halogen, the gap in r²SCAN was typically 30 to 50% narrower than HSE06's, which may itself be too wide."], "values": {"mean_charges_e": {"Cs": 0.94, "Cd": 1.51, "Pd": 1.09, "F": -0.71}, "charges_of_unlike_sites_e": {"F1": -0.78, "F2": -0.69}, "mean_basin_volumes_Å3": {"Cs": 35.6, "Cd": 14.3, "Pd": 17.9, "F": 15.0}}, "structure": {"cell": {"a": 6.645, "b": 7.973, "c": 10.79}, "sites": [["Cs", "4e", 0, 0.25, 0.6086], ["Cd", "4a", 0, 0, 0], ["Pd", "4c", 0.25, 0.25, 0.25], ["F", "4e", 0, 0.25, 0.9124], ["F", "16j", 0.2415, 0.0752, 0.3791]], "relaxed_in": "r²SCAN", "starting_structure": "a calculated one, made by putting other elements into a structure from the Materials Project or the Crystallography Open Database and relaxing it with the learned potential PET-OMat"}, "ground_state": {"method": "r²SCAN", "program": "our DFT code", "energy_above_hull_meV_per_atom": 20, "magnetic_order": "none"}, "run_times": {"this_property": ["Our DFT code, r²SCAN single point with Bader charges (16 atoms, 144 k-points): 26 s on 4 vCPUs (Intel Xeon)."]}}